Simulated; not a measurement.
{"formula": "Rb4P3", "space_group": "Cmcm", "property": "magnetic ground state among collinear orders", "method": {"name": "r²SCAN+rVV10", "program": "dft", "known_error": "On insulators without a U in our tests, it told rightly whether a magnet has a net moment or is an antiferromagnet in 124 of 135, missed measured ordered moments by 0.4 μB on average, and gave an order to 9 of 22 that really have none. Its competing phases and elements may have used any of our builds. Put on one zero, their energies agreed within 0.13 meV per atom in nine of ten, but about one magnetic run in fifty ended in another state."}, "notes": ["The moments are spins alone, and a site's is that within a sphere whose radius is about 0.4 of its atom's shortest bond.", "A label such as P1 counts that element's sites, in the structure's order."], "caution": "Some of these results are doubtful; see the notes after them.", "values": {"magnetic_order": "antiferromagnetic", "kind_of_order_is_decided_in_this_method": true, "net_moment_μB_per_formula_unit": 0.0, "site_moments_μB": {"P1": [0.12, -0.12], "P2": [0.06, -0.06]}, "list_of_orders": [{"order": "the ground state's order", "energy_meV_per_magnetic_atom": -40}, {"order": "parallel spins", "energy_meV_per_magnetic_atom": 0}, {"order": "no moments", "energy_meV_per_magnetic_atom": 23}]}, "structure": {"cell": {"a": 5.273, "b": 11.584, "c": 15.019}, "sites": [["Rb", "4a", 0, 0, 0], ["Rb", "4c", 0, 0.0216, 0.25], ["Rb", "8f", 0, 0.3109, 0.1115], ["P", "4c", 0, 0.7167, 0.25], ["P", "8f", 0, 0.3789, 0.6248]], "relaxed_in": "r²SCAN+rVV10", "starting_structure": "a calculated one, made by putting other elements into a structure from the Materials Project or the Crystallography Open Database and relaxing it with the learned potential PET-OMat"}, "ground_state": {"method": "r²SCAN+rVV10", "program": "dft", "energy_above_hull_meV_per_atom": 1}, "notes_on_the_results": {"notes": ["By their coarse meshes of k-points, the list's energies can be several meV off.", "Spins are opposed in all of the P1–P1 pairs at 5.27 Å and in half at 6.36 Å. The spins form (110) layers 2.1 to 2.7 Å apart, two up and two down.", "This is the lowest state found from seven collinear starts. The list's distances and energies, per magnetic atom, are from rougher runs with fewer k-points, on the structure relaxed from parallel spins. With the full k-points, and relaxed only where that promised a gain, this state lies 41 meV per magnetic atom below parallel spins. Relaxing this order promised next to no gain, so its structure is the one to which the parallel start relaxed. Most of the moment lies outside the spheres of the atoms that count as magnetic, so these energies aren't couplings between those atoms' spins. In the list, the states at 0 and +23 are metals. The atoms that count as magnetic here are 1/3 of the P.", "In r²SCAN+rVV10, a gap as narrow as this crystal's is often half the real one, or less."]}}